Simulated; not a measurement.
{"formula": "BaRh4Si4", "space_group": "I4/m", "property": "orbital make-up of the electronic states", "method": {"name": "r²SCAN, with Löwdin's projections of the states", "program": "our DFT code", "known_error": "In our tests on 61 crystals, our DFT code and VASP agreed within 0.05 eV on a centre and 1 point on a share nine times in ten, but another choice of orbitals often changes a share by 10 to 60% of itself, and typically moves a centre by 0.1 eV, or by 0.3 for an early metal's d and 0.7 for a metal's p."}, "notes": ["Our DFT code projects the states on free atoms' orbitals, made orthogonal by Löwdin's method, and our own script averages over energy, so counts and shares are approximate.", "A shell's centre is the mean energy of the middle 80% of its filled states, over all its element's atoms, and its marks are the means around their 10% and 90% points. Its count includes its share of the bonds, so a formally empty shell has one too.", "Energies are from the Fermi level, and states are counted down to −12 eV, or −17 for Ba 5p and Si 3p. A shell may have gaps between its marks, so its centre is a mean and needn't be a level. Weight in a distant band can pull a mark far out, and the centre too.", "Densities of states are of both spins, and are converged to about 5%, except beside narrow peaks and in dips. Those at the Fermi level are averaged over about 0.1 eV, so beside a steep edge they take in its tail.", "The rest of the states lies in shells that aren't named, such as most elements' outer s, or in no orbital, as between the atoms. Most metals' empty p shells aren't projected on, so their neighbours' counts and shares take in part of that weight.", "The empty d shell of Ba is projected on for the shares, and not for the counts.", "The d shell of Ba is wide enough to take in part of the neighbours' states, so its weight at the Fermi level can be too high.", "These states are calculated without spin–orbit coupling, which would split Ba 5p."], "values": {"filled_shells": {"Ba 5p": {"electrons_per_atom": 6.0, "centre_eV": -13.56, "lower_mark_eV": -13.8, "upper_mark_eV": -12.2}, "Rh 4d": {"electrons_per_atom": 8.4, "centre_eV": -3.18, "lower_mark_eV": -5.6, "upper_mark_eV": -1.3}, "Si 3p": {"electrons_per_atom": 2.8, "centre_eV": -3.99, "lower_mark_eV": -7.7, "upper_mark_eV": -0.9}}, "states_at_the_fermi_level_per_eV_per_atom": 0.36, "mean_states_per_eV_per_atom_in_ranges_from_the_fermi_level": {"−1.5 to 0 eV": 0.47, "−0.3 to 0 eV": 0.4, "0 to 0.3 eV": 0.26, "0 to 1.5 eV": 0.36}, "shares_at_the_fermi_level_percent": {"Rh 4d": 53, "Si 3p": 26, "Ba 5d": 10, "the rest": 11}, "states_at_the_fermi_level_per_eV_per_atom_of_its_element": {"Ba 5d": 0.34, "Rh 4d": 0.43, "Si 3p": 0.21}}, "structure": {"cell": {"a": 8.724, "c": 4.12}, "sites": [["Ba", "2a", 0, 0, 0], ["Rh", "8h", 0.1448, 0.4105, 0], ["Si", "8h", 0.2197, 0.666, 0]], "relaxed_in": "r²SCAN", "starting_structure": "a calculated one from the Alexandria database"}, "ground_state": {"method": "r²SCAN", "program": "our DFT code", "energy_above_hull_meV_per_atom": 50, "magnetic_order": "none"}, "notes_on_the_results": {"notes": ["Within 1.5 eV of the Fermi level the density of states, per eV and atom and averaged over about 0.1 eV, is highest (0.70) at −1.00 eV. Within 1.5 eV of the Fermi level it is lowest (0.18) at +0.45 eV."]}, "run_times": {"this_property": ["Our DFT code, r²SCAN single point with density of states, 2 runs (9 atoms, 10×10×10 k-mesh, 18×18×18 k-mesh for the density of states): 40 to 42 s each on 16 vCPUs (AMD EPYC).", "Of these, the runs added for the analysis of the shells (methods run: r²SCAN) used 11 vCPU-minutes.", "Of these, the runs added for the analysis of the Fermi level (methods run: r²SCAN) used 11 vCPU-minutes.", "A calculation may also rest on runs that weren't added for it."]}}